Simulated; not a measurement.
{"formula": "Ti2Al3", "space_group": "P4/m", "property": "electric field gradients and quadrupole couplings", "method": {"name": "r²SCAN", "program": "dft", "known_error": "In our tests on 74 crystals, 83 quadrupole couplings of various elements lay typically 10% from the measured ones, and within 25% four times in five, though small ones can be far off."}, "notes": ["The gradients are for atoms at rest. Vzz is the tensor's principal value of largest size. A coupling is the size of eQVzz/h, for the isotope's tabulated quadrupole moment Q (Stone, IAEA, INDC(NDS)-0833, 2021). A site's number counts its element's sites in the structure's order."], "caution": "Some of these results are doubtful; see the notes after them.", "structure": {"cell": {"a": 6.291, "c": 4.016}, "sites": [["Ti", "4j", 0.1975, 0.3798, 0], ["Al", "1a", 0, 0, 0], ["Al", "1d", 0.5, 0.5, 0.5], ["Al", "4k", 0.1014, 0.6903, 0.5]], "relaxed_in": "r²SCAN", "starting_structure": "a calculated one, made by putting other elements into a structure from the Materials Project or the Crystallography Open Database and relaxing it with the learned potential PET-OMat"}, "values": {"sites": {"Ti": {"Vzz_1e21_V_per_m2": -2.6, "asymmetry": 0.97, "isotope": "49Ti", "quadrupole_coupling_size_MHz": 15.5, "highest_NQR_line_MHz": 2.99}, "Al1": {"Vzz_1e21_V_per_m2": 2.53, "asymmetry": 0.0, "Vzz_axis": "along c", "isotope": "27Al", "quadrupole_coupling_size_MHz": 8.98, "highest_NQR_line_MHz": 2.69}, "Al2": {"Vzz_1e21_V_per_m2": -2.17, "asymmetry": 0.0, "Vzz_axis": "along c", "isotope": "27Al", "quadrupole_coupling_size_MHz": 7.71, "highest_NQR_line_MHz": 2.31}, "Al3": {"Vzz_1e21_V_per_m2": 1.9, "asymmetry": 0.95, "Vzz_axis": "at right angles to c", "isotope": "27Al", "quadrupole_coupling_size_MHz": 6.73, "highest_NQR_line_MHz": 1.8}}}, "ground_state": {"method": "r²SCAN", "program": "dft", "energy_above_hull_meV_per_atom": 1, "magnetic_order": "none"}, "notes_on_the_results": {"notes": ["By Löwdin's projections, Al1's p orbital along the axis of Vzz holds 0.63 electrons, and the two across it 0.80 each on average; Al2's p orbital along the axis of Vzz holds 0.98 electrons, and the two across it 0.75 each on average; Al3's p orbital along the axis of Vzz holds 0.71 electrons, and the two across it 0.85 each on average. These counts move charge from anions to cations, so they compare only between sites with like neighbours, and to about 0.03 electron. In our tests such counts followed large changes of a gradient, but not always those of about 10%.", "At Ti, a coarser mesh of k-points may change the gradient by up to a quarter, or by 0.04 × 10²¹ V/m² where it is small.", "Where the asymmetry is near 1, Vzz's sign and axis say little.", "The remaining notes are on the crystal's structure and ground state.", "Learned potentials relaxed some other structures of this formula and put them higher, and DFT didn't calculate them, so one may still be lower."]}, "run_times": {"this_property": ["r²SCAN single point with electric field gradients, 2 runs (10 atoms): 6 s (1,078 k-points) and 14 s (2,430 k-points) on 16 vCPUs.", "r²SCAN single point (10 atoms, 576 k-points): 15 s on 4 vCPUs (AMD EPYC).", "Together these used 6.3 vCPU-minutes."]}}